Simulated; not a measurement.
{"formula": "MgAl2Cl8", "space_group": "C2/c", "property": "electric field gradients and quadrupole couplings", "method": {"name": "r²SCAN+rVV10", "program": "dft", "known_error": "In our tests on 74 crystals, 83 quadrupole couplings of various elements lay typically 10% from the measured ones, and within 25% four times in five, though small ones can be far off."}, "notes": ["The gradients are for atoms at rest. Vzz is the tensor's principal value of largest size. A coupling is the size of eQVzz/h, for the isotope's tabulated quadrupole moment Q (Stone, IAEA, INDC(NDS)-0833, 2021). A site's number counts its element's sites in the structure's order.", "The remaining notes are on the crystal's structure and ground state.", "The gap of a halide in r²SCAN+rVV10 is typically 25 to 35% too narrow, by our tests."], "caution": "Some of these results are doubtful; see the notes after them.", "structure": {"cell": {"a": 16.918, "b": 7.57, "c": 11.626, "beta": 131.61}, "sites": [["Mg", "4e", 0, 0.012, 0.25], ["Al", "8f", 0.0896, 0.2556, 0.0349], ["Cl", "8f", 0.07, 0.2275, 0.6858], ["Cl", "8f", 0.0897, 0.2496, 0.2219], ["Cl", "8f", 0.1598, 0.0185, 0.0291], ["Cl", "8f", 0.1631, 0.4882, 0.0504]], "relaxed_in": "r²SCAN+rVV10", "starting_structure": "a calculated one from the Materials Project"}, "values": {"sites": {"Mg": {"Vzz_1e21_V_per_m2": -0.27, "asymmetry": 0.2, "isotope": "25Mg", "quadrupole_coupling_size_MHz": 1.31, "highest_NQR_line_MHz": 0.391}, "Al": {"Vzz_1e21_V_per_m2": -1.77, "asymmetry": 0.43, "isotope": "27Al", "quadrupole_coupling_size_MHz": 6.27, "highest_NQR_line_MHz": 1.82}, "Cl1": {"Vzz_1e21_V_per_m2": 9.88, "asymmetry": 0.82, "Vzz_axis": "towards a neighbouring Al", "isotope": "35Cl", "quadrupole_coupling_size_MHz": 19.5, "highest_NQR_line_MHz": 10.8}, "Cl2": {"Vzz_1e21_V_per_m2": 12.5, "asymmetry": 0.45, "Vzz_axis": "towards a neighbouring Al", "isotope": "35Cl", "quadrupole_coupling_size_MHz": 24.8, "highest_NQR_line_MHz": 12.8}, "Cl3": {"Vzz_1e21_V_per_m2": 9.96, "asymmetry": 0.88, "Vzz_axis": "towards a neighbouring Al", "isotope": "35Cl", "quadrupole_coupling_size_MHz": 19.7, "highest_NQR_line_MHz": 11.0}, "Cl4": {"Vzz_1e21_V_per_m2": 12.9, "asymmetry": 0.09, "Vzz_axis": "towards a neighbouring Al", "isotope": "35Cl", "quadrupole_coupling_size_MHz": 25.6, "highest_NQR_line_MHz": 12.8}}}, "ground_state": {"method": "r²SCAN+rVV10", "program": "dft", "energy_above_hull_meV_per_atom": 20, "magnetic_order": "none"}, "notes_on_the_results": {"notes": ["By Löwdin's projections, Cl2's p orbital along the axis of Vzz holds 1.71 electrons, and the two across it 1.91 each on average; Cl3's p orbital along the axis of Vzz holds 1.71 electrons, and the two across it 1.90 each on average; Cl4's p orbital along the axis of Vzz holds 1.69 electrons, and the two across it 1.90 each on average. These counts move charge from anions to cations, so they compare only between sites with like neighbours, and to about 0.03 electron. In our tests such counts followed large changes of a gradient, but not always those of about 10%.", "Where the asymmetry is near 1, Vzz's sign and axis say little.", "The remaining notes are on the crystal's structure and ground state.", "Learned potentials relaxed some other structures of this formula and put them higher, and DFT didn't calculate them, so one may still be lower."]}, "run_times": {"this_property": ["r²SCAN+rVV10 single point with electric field gradients (22 atoms, 75 k-points): 12 s on 16 vCPUs (AMD EPYC).", "r²SCAN+rVV10 single point (22 atoms, 75 k-points): 18 s on 16 vCPUs (AMD EPYC).", "Together these used 8.0 vCPU-minutes."]}}